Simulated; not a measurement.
{"formula": "Rb4VF6", "space_group": "R-3c", "property": "effective masses", "method": {"name": "r²SCAN+U without spin–orbit coupling or phonons, as the bare bands' conductivity masses, averaged over each edge's carriers at 300 K", "program": "The DFT code and BoltzTraP2 26.3.1"}, "notes": ["A carrier's mass is the harmonic mean over directions.", "The distance to the next band is the least at one k-point, among the states within 0.1 eV of the edge.", "The moments are held in their order, which a real crystal may have lost at 300 K. Another order, even of nearly the same energy, can halve or double a heavy mass.", "Values are capped at 50 mₑ. A heavier mass is only rough, and the interpolation's noise can make it far too light.", "These masses can depend strongly on the U, and with the same U two codes differed by a quarter in one of our tests. Real carriers in such a crystal may hop as small polarons, which are left out.", "Coordinates of k are in the reciprocal axes of the conventional cell.", "The remaining notes are on the crystal's structure and ground state.", "In our tests on five chlorides and bromides, the gap in r²SCAN with a U was up to 1.5 eV too narrow. We have tested no fluoride, whose gap may be several eV too narrow.", "r²SCAN+U can choose the wrong magnetic order, or give one to a crystal that really has none."], "caution": "Some of these results are doubtful; see the notes after them.", "values": {"electron_mass_mₑ": 0.56, "electron_masses_by_direction_mₑ": {"in the ab plane": 0.55, "along c": 0.57}, "electron_density_of_states_mass_mₑ": 0.55, "effective_density_of_conduction_states_at_300_K_per_cm3": 1e+19, "conduction_bottom_at": "Γ", "distance_to_the_next_conduction_band_of_its_spin_eV": 1.31, "hole_mass_mₑ": "over 50", "hole_masses_by_direction_mₑ": {"in the ab plane": "over 50", "along c": "over 50"}, "hole_density_of_states_mass_mₑ": 41, "effective_density_of_valence_states_at_300_K_per_cm3": 6.7e+21, "valence_top_at": "zone-boundary point k = (0, 0.5, 1)", "distance_to_the_next_valence_band_of_its_spin_eV": 0.0}, "structure": {"cell": {"a": 10.486, "c": 13.283}, "sites": [["Rb", "6a", 0, 0, 0.25], ["Rb", "18e", 0.3646, 0, 0.25], ["V", "6b", 0, 0, 0], ["F", "36f", 0.0207, 0.1734, 0.408]], "relaxed_in": "r²SCAN+U (U = 1 eV on V)", "starting_structure": "a calculated one from the Alexandria database"}, "ground_state": {"method": "r²SCAN+U", "program": "dft", "energy_above_hull_meV_per_atom": 14, "magnetic_order": "antiferromagnetic", "kind_of_order_is_decided_in_this_method": false}, "notes_on_the_results": {"notes": ["Holes, whose edge lies at the zone-boundary point k = (0, 0.5, 1): 320 mₑ in the ab plane and 300 along c, with a harmonic mean of 310. Their density-of-states mass, with all bands and valleys, is 41.5 mₑ. At the edge's own wavevector, the next band of its spin lies 0.02 eV lower. Among the states within 0.1 eV of the edge, that vertical distance falls to zero.", "The remaining notes are on the crystal's structure and ground state.", "The magnetic order is undecided, since the lowest states are too close to rank with confidence.", "The gap depends on the order: in r²SCAN+U and on the same k-points, another state, with a net moment of 3.0 μB per formula unit, has a gap that is 0.05 eV narrower."], "on_the_method": {"known_error": "We have no test on magnets or on bands as narrow as its holes', whose masses depend strongly on the functional and the U, and whose real carriers often hop as small polarons."}}, "run_times": {"this_property": ["r²SCAN+U single point with band energies, 6 runs (22 atoms, 108 k-points, spin-polarised): from 9 s (bands at 1 k-point) to 89 s (bands at 320 k-points) on 16 vCPUs, summing to 4.6 min.", "BoltzTraP2, band interpolation and Boltzmann transport (22 atoms, 8 bands, 158 irreducible k-points): 3 s on 4 vCPUs (AMD EPYC).", "Together these used 74 vCPU-minutes."]}}